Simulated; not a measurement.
{"formula": "EuPt2InSi", "space_group": "P4/nmm", "property": "relaxed structure and formation energy", "method": {"name": "r²SCAN", "program": "our DFT code", "known_error": "On alloys and other crystals with few anions or none in our tests, it missed measured formation enthalpies by 0.05 eV per atom and volumes by 1.5% on average. Its competing phases and elements may have used any of our builds. Put on one zero, their energies agreed within 0.13 meV per atom in nine of ten, but about one magnetic run in fifty ended in another state."}, "notes": ["A learned potential took the relaxation's first steps, and DFT finished it. No distortion of lower symmetry was looked for, except any that an order of spins or orbitals brings, so the crystal may be unstable against one.", "The values with spin–orbit coupling rest on a further run, with no atom moved and the spins started along c. All the others leave it out. In our tests on six compounds, our DFT code and VASP differed by 0.01 eV per atom on average in the coupling's effect on the formation energy.", "The hull is built from a list of measured and predicted phases of these elements, in the same method. Most of those were relaxed by a learned potential and then loosely by DFT, which in a few left the potential's cell as it was.", "In our tests the cohesive energies of 22 transition metals missed by 0.4 eV per atom on average, and a compound carries its elements' errors in proportion.", "The states at the Fermi level are averaged over about 0.1 eV.", "A label such as Pt1 counts that element's sites, in the structure's order.", "Our list of phases has no other structure of this formula, so none was compared.", "r²SCAN puts Eu's filled 4f levels too high, which narrows the gap of a compound of divalent Eu or closes it, and its volume can be 5% too small.", "r²SCAN can choose the wrong magnetic order in a metal."], "values": {"formation_energy_eV_per_atom": -0.993, "energy_above_hull_meV_per_atom": 0, "cohesive_energy_eV_per_atom": 5.12, "band_gap_eV": 0.0, "states_at_fermi_level_per_eV_per_atom": 0.73, "unenhanced_sommerfeld_coefficient_mJ_per_K2_per_mol_of_atoms": 1.72, "density_g_per_cm3": 11.42, "volume_Å3_per_atom": 19.92, "magnetic_order": "antiferromagnetic", "kind_of_order_is_decided_in_this_method": true, "net_moment_μB_per_formula_unit": 0.0, "formation_energy_with_spin_orbit_eV_per_atom": -0.978, "band_gap_with_spin_orbit_eV": 0.0, "states_at_fermi_level_with_spin_orbit_per_eV_per_atom": 0.88, "dimensions_of_bonding": 3, "is_polar": false, "nearest_neighbours_Å": {"Pt–Si": 2.35, "Pt–In": 2.8, "Eu–Pt": 3.23}, "neighbours": {"Eu": "8 Pt (4 at 3.23 and 4 at 3.31 Å), 4 Si at 3.32 Å and 4 In at 3.56 Å [1 more Si at 3.73 Å]", "Pt1": "4 Si at 2.48 Å, 4 Pt at 3.05 Å and 4 Eu at 3.31 Å", "Pt2": "1 Si at 2.35 Å, 4 In at 2.80 Å and 4 Eu at 3.23 Å", "In": "4 Pt at 2.80 Å, 4 In at 3.05 Å and 4 Eu at 3.56 Å [cuboctahedron]", "Si": "5 Pt (1 at 2.35 and 4 at 2.48 Å) and 4 Eu at 3.32 Å [1 more Eu at 3.73 Å]"}, "shortest_distances_of_other_pairs_Å": {"Si–Si": 3.9}, "lowest_mixture_of_other_formulas": [{"formula": "EuPt2Si", "space_group": "Cmcm", "share_of_atoms": 0.4, "formation_energy_eV_per_atom": -1.126, "structure_is_from": "Alexandria"}, {"formula": "EuPt2In4", "space_group": "P2_1/m", "share_of_atoms": 0.35, "formation_energy_eV_per_atom": -0.736, "structure_is_by_analogy": true}, {"formula": "EuPt2Si2", "space_group": "P4/nmm", "share_of_atoms": 0.25, "formation_energy_eV_per_atom": -1.07, "structure_is_by_analogy": true}], "energy_above_that_mixture_meV_per_atom": -18}, "structure": {"origin_choice": 2, "cell": {"a": 4.316, "c": 10.693}, "sites": [["Eu", "2c", 0.25, 0.25, 0.2353], ["Pt", "2a", 0.75, 0.25, 0], ["Pt", "2c", 0.25, 0.25, 0.6665], ["In", "2b", 0.75, 0.25, 0.5], ["Si", "2c", 0.25, 0.25, 0.8866]], "relaxed_in": "r²SCAN", "before_relaxation": {"source": "a calculated one from the Open Quantum Materials Database", "space_group": "P4/nmm", "origin_choice": 2, "cell": {"a": 4.371, "c": 10.604}, "sites": [["Eu", "2c", 0.25, 0.25, 0.2351], ["Pt", "2a", 0.75, 0.25, 0], ["Pt", "2c", 0.25, 0.25, 0.6683], ["In", "2b", 0.75, 0.25, 0.5], ["Si", "2c", 0.25, 0.25, 0.8894]]}}, "notes_on_the_results": {"notes": ["The formation energy is relative to distorted bcc Eu (antiferromagnetic in r²SCAN), fcc Pt, tetragonal In and diamond Si.", "The relaxed crystal is itself among the listed phases, one from OQMD."]}, "run_times": {"relaxation_and_ground_state": ["The learned potential PET-OMat, first guess at the structure, which DFT may not use (10 atoms): 7 s on 4 vCPUs (AMD EPYC).", "Our DFT code, r²SCAN single point, 5 runs (10 atoms, spin-polarised): from 20 s (64 k-points) to 60 s (432 k-points) on 4 vCPUs (Intel Xeon), summing to 3.0 min.", "Our DFT code, r²SCAN single point, 6 runs (20 atoms, spin-polarised): from 18 s (98 k-points, light settings) to 48 s (216 k-points) on 16 vCPUs (Intel Xeon), summing to 3.1 min.", "Our DFT code, r²SCAN relaxation, 3 runs (spin-polarised, 5 steps): from 16 s (10 atoms, 196 k-points) to 97 s (20 atoms, 216 k-points) on 16 vCPUs (Intel Xeon), summing to 2.3 min.", "Our DFT code, r²SCAN single point with band energies (20 atoms, 216 k-points, bands at 135 k-points, spin-polarised): 2.5 min on 16 vCPUs (Intel Xeon).", "Our DFT code, r²SCAN single point with density of states (20 atoms, 75 k-points, 600-point k-mesh for the density of states, spin-polarised): 93 s on 16 vCPUs (Intel Xeon).", "Our DFT code, r²SCAN+SOC single point with density of states (20 atoms, 75 k-points, 600-point k-mesh for the density of states): 6.1 min on 16 vCPUs (Intel Xeon).", "Together these used 4.3 vCPU-hours."]}}